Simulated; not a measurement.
{"formula": "Sr9Cu2Zn4O14", "space_group": "C2/m", "property": "surface energy and band edges", "of": {"face": "(1 0 0)", "termination": "O, with SrO2 at 0.20 Å beneath it as cut"}, "method": {"name": "r²SCAN on a slab, with HSE06 for the band edges that are marked so", "program": "dft", "known_error": "In our tests on ten faces, ionisation energies were on average 0.4 eV off in HSE06 and 0.8 in r²SCAN, and up to 1.1 and 1.7 too low (MgO), and seven faces' affinities 0.3 and 0.4 eV off on average, and up to 0.9 and 1.2; the surface energy is untested."}, "notes": ["The band edges are the crystal's own, and leave out the face's states in the gap.", "The cut breaks 14.7 Sr–O (2.43 to 2.55 Å) bonds per nm², for the two new faces together.", "The slab is bare and stoichiometric. A learned potential (PET-OMat) chose its cut and starting positions, from which r²SCAN relaxed it, with its middle held. A reconstruction may have been missed.", "The remaining notes are on the crystal's structure and ground state.", "r²SCAN binds monovalent Cu in oxides too weakly against divalent Cu and the metal, by about 0.1 eV for each Cu atom in our test against measurement. So it makes Cu₂O unstable against CuO and Cu, though the real one is stable.", "r²SCAN puts Cu's and Ag's filled d levels too high, so such a compound's gap is typically 0.8 to 1.5 eV too narrow, and can close."], "structure": {"cell": {"a": 22.109, "b": 3.614, "c": 11.298, "beta": 98.62}, "sites": [["Sr", "2a", 0, 0, 0], ["Sr", "4i", 0.0096, 0, 0.3087], ["Sr", "4i", 0.1866, 0, 0.3977], ["Sr", "4i", 0.1862, 0, 0.7251], ["Sr", "4i", 0.1934, 0, 0.0703], ["Cu", "4i", 0.3933, 0, 0.1238], ["Zn", "4i", 0.3899, 0, 0.7972], ["Zn", "4i", 0.3975, 0, 0.4616], ["O", "4i", 0.0811, 0, 0.5906], ["O", "4i", 0.0936, 0, 0.1437], ["O", "4i", 0.2974, 0, 0.7689], ["O", "4i", 0.3033, 0, 0.4297], ["O", "4i", 0.3095, 0, 0.0986], ["O", "4i", 0.4114, 0, 0.6355], ["O", "4i", 0.4748, 0, 0.1497]], "relaxed_in": "r²SCAN", "starting_structure": "a measured one from the Crystallography Open Database", "slab": {"atoms": 58, "thickness_A": 21.9, "surface_cell": {"a": 3.61, "b": 11.3, "gamma": 90.0}}}, "values": {"surface_energy_J_per_m2": 0.69, "ionisation_energy_eV": 3.55, "electron_affinity_eV": 1.21, "ionisation_energy_hse06_eV": 4.51, "electron_affinity_hse06_eV": 0.88, "gap_at_face_eV": 2.11, "filled_surface_states_above_valence_top_eV": 0.23, "tensile_surface_stress_averaged_over_directions_N_per_m": 2.0, "outer_atoms_move_out_from_slab_middle_A": {"O": 0.02}}, "ground_state": {"method": "r²SCAN", "program": "dft", "energy_above_hull_meV_per_atom": 2, "magnetic_order": "none"}, "run_times": {"this_property": ["The learned potential PET-OMat, first guess at the structure, which DFT may not use (29 atoms): 8 s on 4 vCPUs (Intel Xeon).", "The learned potential PET-OMat, screening and relaxations of candidate slabs, 4 runs: from 96 s (at most 128 atoms, 1 face) to 7.0 min (at most 128 atoms, 14 faces) on 16 vCPUs, summing to 13 min.", "r²SCAN relaxation in a fixed cell (29 atoms, 10 k-points, cell with vacuum, 5 steps): 71 s on 4 vCPUs (Intel Xeon Platinum 8259CL).", "r²SCAN single point, 3 runs (29 atoms): from 33 s (36 k-points) to 34 s (12 k-points, cell with vacuum) on 4 vCPUs (AMD EPYC), summing to 1.7 min.", "r²SCAN relaxation in a fixed cell, 7 runs (cell with vacuum): from 17 s (29 atoms, 10 k-points, 5 steps) to 4.0 min (174 atoms, 6 k-points, 7 steps) on 16 vCPUs (AMD EPYC), summing to 9.6 min.", "r²SCAN single point, 10 runs: from 17 s (29 atoms, 64 k-points) to 94 s (174 atoms, 6 k-points, cell with vacuum) on 16 vCPUs, summing to 7.4 min.", "r²SCAN single point, 3 runs (29 atoms, cell with vacuum): from 23 s (8 k-points) to 41 s (12 k-points) on 4 vCPUs (AMD EPYC), summing to 94 s.", "r²SCAN single point with band energies, 5 runs: from 12 s (29 atoms, 40 k-points, bands at 1 k-point) to 6.4 min (174 atoms, 6 k-points, bands at 17 k-points, cell with vacuum) on 16 vCPUs (AMD EPYC), summing to 12 min.", "r²SCAN single point with band energies (29 atoms, 20 k-points, bands at 1 k-point): 18 s on 4 vCPUs (AMD EPYC).", "HSE06 single point with band energies (29 atoms, 40 k-points, bands at 2 k-points): 33 s on 32 vCPUs (AMD EPYC).", "HSE06 single point, 4 runs (cell with vacuum): from 48 s (29 atoms, 8 k-points) to 3.4 min (58 atoms, 10 k-points) on 16 vCPUs (AMD EPYC), summing to 7.6 min.", "Together these used 14 vCPU-hours.", "These runs were for 4 cuts of its faces together."]}}